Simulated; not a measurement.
{"formula": "PdS2", "space_group": "Pbca", "property": "relaxed structure and ground state", "method": {"name": "r²SCAN", "program": "VASP 6.6.1", "in_general": "The crystal is relaxed with density functional theory in VASP, a plane-wave PAW code, using r²SCAN, a meta-GGA functional, with spin. DFT starts from a learned potential's guess (PET-MAD or PET-OMat) where that lies near the starting structure, and from the starting structure too where the guess goes far. A few collinear magnetic orders are tried wherever a moment survives, and the relaxation keeps the starting symmetry unless such an order lowers it. All this is at 0 K, for perfectly ordered crystals, without zero-point energy, spin–orbit coupling, a Hubbard U or long-range dispersion forces. VASP gives the energies, forces and stresses, and our own optimiser moves the atoms and the cell, with the stress corrected for the finite cutoff."}, "values": {"volume_Å3_per_atom": 20.06, "density_g_per_cm3": 4.71, "formation_energy_eV_per_atom": -0.348, "cohesive_energy_eV_per_atom": 3.66, "band_gap_eV": 0.39, "least_direct_gap_eV": 1.21, "magnetic_order": "none"}, "structure": {"cell": {"a": 5.477, "b": 5.566, "c": 7.895}, "sites": [["Pd", "4a", 0, 0, 0], ["S", "8c", 0.1048, 0.1106, 0.4214]], "relaxed_in": "r²SCAN", "starting_structure": "a measured one from the Crystallography Open Database", "before_relaxation": {"space_group": "Pbca", "cell": {"a": 5.46, "b": 5.541, "c": 7.531}, "sites": [["Pd", "4a", 0, 0, 0], ["S", "8c", 0.107, 0.112, 0.425]]}}, "measured": ["Measured at an unlisted temperature: a = 5.460 Å, b = 5.541 Å and c = 7.531 Å (Grønvold and Røst, Acta Crystallographica 10, 329, 1957; COD 2310589). The relaxed volume is 5.6% larger. In the measured cell, the relaxed fractional coordinates put every atom within 0.04 Å of its measured place."], "notes_on_the_results": {"notes": ["Relaxed PdS₂: space group Pbca, 12 atoms in the primitive cell, 20.06 Å³ per atom, 4.71 g/cm³", "Neighbours: Pd has 4 S at 2.33 Å [PdS₄ square, angles 87 to 93°]. S has 1 S at 2.09 Å and 2 Pd at 2.33 Å. The shortest Pd–Pd distance is 3.90 Å.", "The strongest bonds, judged by their lengths, form layers, and the shortest contact between those is Pd–S at 3.43 Å.", "Formation energy: −0.348 eV per atom, from fcc Pd (space group Fm-3m, ferromagnetic in r²SCAN, unlike the real metal; the moments lower it by about 10 meV per atom) and orthorhombic S₈ (space group Fddd).", "Cohesive energy: 3.66 eV per atom, from free atoms. The elements' own are Pd 4.09, S 2.93.", "Magnetism: no moments survive from a start with parallel spins.", "Band gap (r²SCAN): 0.39 eV, indirect, from Γ to a point near k = (0.4, 0.46, 0). The least direct gap is 1.21 eV, at a point near k = (0.27, 0.01, 0). Here k is in the reciprocal axes of the conventional cell."]}, "run_times": {"this_calculation": ["VASP, r²SCAN single point, 2 runs (12 atoms): 1.9 min (24 k-points, spin-polarised, light settings) and 6.9 min (128 k-points) on 4 vCPUs.", "The learned potential PET-OMat, finite-difference Hessian to precondition DFT's relaxation, 2 runs (12 atoms): 8 to 11 s each on 4 vCPUs (AMD EPYC).", "VASP, r²SCAN relaxation, 2 runs (12 atoms): 3.3 min (90 k-points, 3 steps) and 4.2 min (36 k-points, 4 steps) on 16 vCPUs (Intel Xeon).", "VASP, r²SCAN single point with band energies (12 atoms, 90 k-points, bands at 181 k-points): 6.3 min on 16 vCPUs (AMD EPYC).", "Together these used 4.3 vCPU-hours."]}}